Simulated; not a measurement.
{"formula": "NaCaB5O6(OH)6·5H2O", "space_group": "P-1", "property": "the elastic constants, and the bulk, shear and Young's moduli", "method": {"name": "small strains, starting from the crystal as relaxed in revPBE", "program": "our DFT code", "run_in": "revPBE", "as_run": ["Our DFT code strained the relaxed crystal, in revPBE."], "in_general": "The cell is strained slightly along each independent direction, its atoms are relaxed, and the elastic constants are read from the stresses, in the ground state's own method and magnetic order. The moduli are Hill's means for a dense polycrystal at 0 K. They say how a perfect crystal gives at first, and nothing of when it yields or breaks. Our DFT code, VASP or ABINIT gives the forces and stresses, and our own scripts fit the constants to them. Outside our DFT code they also relax the atoms, and they correct VASP's stress for its cutoff."}, "notes": ["Our DFT code strained the relaxed crystal, in revPBE."], "values": {"bulk_modulus_in_GPa": 19, "shear_modulus_in_GPa": 13, "Young's_modulus_in_GPa": 31}, "structure": {"cell": {"a": 6.916, "b": 9.378, "c": 13.282, "alpha": 104, "beta": 90.12, "gamma": 113.17}, "sites": [["Na", "2i", 0.2384, 0.469, 0.0017], ["Ca", "2i", 0.3183, 0.1375, 0.5202], ["H", "2i", 0.0261, 0.797, 0.5486], ["H", "2i", 0.0831, 0.569, 0.8353], ["H", "2i", 0.0873, 0.0764, 0.704], ["H", "2i", 0.0994, 0.1016, 0.9192], ["H", "2i", 0.1288, 0.1444, 0.1111], ["H", "2i", 0.1426, 0.369, 0.3047], ["H", "2i", 0.1333, 0.826, 0.8221], ["H", "2i", 0.2592, 0.4373, 0.6283], ["H", "2i", 0.3067, 0.0686, 0.7224], ["H", "2i", 0.3337, 0.1935, 0.9701], ["H", "2i", 0.2462, 0.5971, 0.4675], ["H", "2i", 0.3245, 0.797, 0.0922], ["H", "2i", 0.329, 0.7898, 0.9713], ["H", "2i", 0.5053, 0.5167, 0.6186], ["H", "2i", 0.4127, 0.377, 0.8043], ["H", "2i", 0.5021, 0.436, 0.1736], ["B", "2i", 0.0921, 0.6638, 0.2319], ["B", "2i", 0.1963, 0.7761, 0.4228], ["B", "2i", 0.2355, 0.1827, 0.2649], ["B", "2i", 0.3298, 0.9562, 0.2979], ["B", "2i", 0.4193, 0.8324, 0.7784], ["O", "2i", -0.0005, 0.4693, 0.8555], ["O", "2i", 0.0669, 0.1132, 0.1732], ["O", "2i", 0.0597, 0.8458, 0.4904], ["O", "2i", 0.064, 0.6444, 0.331], ["O", "2i", 0.2116, 0.3202, 0.3404], ["O", "2i", 0.1903, 0.1911, 0.9774], ["O", "2i", 0.207, 0.8083, 0.2111], ["O", "2i", 0.2192, 0.065, 0.3237], ["O", "2i", 0.2401, 0.1352, 0.7017], ["O", "2i", 0.2325, 0.7722, 0.8252], ["O", "2i", 0.3743, 0.4187, 0.5935], ["O", "2i", 0.304, 0.7134, 0.4871], ["O", "2i", 0.3639, 0.9103, 0.3932], ["O", "2i", 0.3841, 0.7615, 0.0278], ["O", "2i", 0.4467, 0.2436, 0.2229], ["O", "2i", 0.461, 0.9631, 0.7394], ["O", "2i", 0.4815, 0.4771, 0.8593]], "relaxed_in": "revPBE", "starting_structure": "a measured one from the Crystallography Open Database"}, "notes_on_the_results": {"notes": ["Elastic constants in GPa (atoms relaxed under strains of about 1%, x along a and y in the plane of a and b): C₁₁ = 44.9, C₁₂ = 5.8, C₁₃ = 3.4, C₂₂ = 42.8, C₂₃ = 13.5, C₃₃ = 40.6, C₄₄ = 12.7, C₅₅ = 10.4, C₆₆ = 10.3, C₁₄ = 1.7, C₁₅ = 0.9, C₁₆ = −0.4, C₂₄ = −2.7, C₂₅ = −0.2, C₂₆ = 8.3, C₃₄ = 2.3, C₃₅ = −0.9, C₃₆ = 1.0, C₄₅ = 1.9, C₄₆ = 0.2, C₅₆ = −0.7.", "A polycrystal, by Hill's mean: bulk modulus 18.9 GPa, shear modulus 12.6 GPa, Young's modulus 30.9 GPa, Poisson's ratio 0.23."]}, "run_times": {"this_calculation": ["Our DFT code, revPBE relaxation in a fixed cell for the elastic constants, 13 runs (80 atoms, 24 k-points): from 24 s (3 steps) to 69 s (7 steps) on 16 vCPUs, summing to 12 min."]}}